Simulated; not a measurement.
{"formula": "SiSe2", "space_group": "I4/mcm", "property": "point defect", "of": {"defect": "As on Si's site"}, "method": {"name": "HSE06 supercell at one k-point, with the atoms held where r²SCAN+rVV10 left them after a search in PBEsol, and corrected for its size", "program": "VASP 6.6.1, with our DFT code for the band gap and the permittivities, and pydefect 0.10.1 for the correction"}, "notes": ["Charges from +1 to −1 were calculated, in a supercell of 48 atoms whose images lie 11.8 Å apart. There, at one mean-value k-point, away from Γ, VASP relaxed nine defect structures with PBEsol, and then, with r²SCAN+rVV10, the best at each charge that the defect held. A relaxation stops, often at its first step in the second functional, once it is predicted to gain under 4 meV more in the first or 8 meV in the second, and that gain is counted. One that runs out of steps may have up to 50 meV left. The size correction (after Kumagai and Oba) uses a static permittivity of 4.2 to 9.0 by axis.", "Only the nearest neighbours are listed, so longer bonds may be left out.", "The remaining notes are on the crystal's structure and ground state.", "The gap in r²SCAN+rVV10 is typically 20 to 30% too narrow, by our tests."], "caution": "Some of these results are doubtful; see the notes after them.", "structure": {"cell": {"a": 7.822, "c": 5.91}, "sites": [["Si", "4b", 0, 0.5, 0.25], ["Se", "8h", 0.1573, 0.6573, 0]], "relaxed_in": "r²SCAN+rVV10", "starting_structure": "a calculated one from the Materials Project"}, "values": {"host_band_gap_eV": 2.5, "stable_charges": [1, 0, -1], "transition_levels": [{"charges": "+1/0", "above_valence_band_eV": 0.69, "below_conduction_band_eV": 1.81}, {"charges": "0/-1", "above_valence_band_eV": 1.45, "below_conduction_band_eV": 1.06}]}, "ground_state": {"method": "r²SCAN+rVV10", "program": "our DFT code", "energy_above_hull_meV_per_atom": 30, "magnetic_order": "none"}, "notes_on_the_results": {"notes": ["VASP then ran HSE06 on three of the defect's structures and on the perfect cell, with the atoms held. Those are the states that were stable in r²SCAN or might become so, and the hybrid hasn't tested any other charge. The valence-band top is the perfect cell's highest level, moved by r²SCAN's step from its k-point to the true top, and the gap of 2.5 eV is HSE06's by our DFT code.", "As the Fermi level rises through the gap, the defect's charge goes from +1 to 0, then −1. (+1/0) lies 0.69 eV above the valence-band top and 1.81 eV below the conduction-band bottom. (0/−1) lies 1.45 eV above the valence-band top and 1.06 eV below the conduction-band bottom.", "Counting from the valence-band top, the study from r²SCAN+rVV10's energies, in the same gap, has (+1/0) at 0.52 eV; (0/−1) at 1.38 eV.", "At a charge of +1, it has 4 Se at 2.34 Å, where Si had 4 Se at 2.28 Å. At a charge of 0, with one unpaired electron and 90% of the atoms' spin on four Se and one As, it has 4 Se at 2.43 to 2.47 Å, where Si had 4 Se at 2.28 Å. At a charge of −1, it has 4 Se at 2.44 to 2.67 Å, where Si had 4 Se at 2.28 Å, and lies 0.6 Å off the site, and one Se atom has moved 1.0 Å off its site.", "HSE06 often makes so wide a gap too narrow, by a few tenths of an eV or, in the widest, by over 2 eV, so levels may lie further from one edge or both than is given, and one just inside the true gap may be missed.", "The remaining notes are on the crystal's structure and ground state.", "The crystal lies 30 meV per atom above another structure of this formula, one built by analogy with a form of SiS₂, in space group P2_1/c, whose strongest bonds, judged by their lengths, form layers."], "on_the_method": {"known_error": "Twenty donors' levels were 0.13 eV from measured ones on average, but the eight deeper than 0.1 eV were 0.3 off and the worst 1.2."}}, "run_times": {"this_property": ["Our DFT code, r²SCAN single point, 2 runs (6 atoms): 5 s (45 k-points) and 7 s (256 k-points) on 4 vCPUs (AMD EPYC).", "Our DFT code, r²SCAN single point with band energies, 3 runs (6 atoms, 45 k-points): from 5 s (bands at 25 k-points) to 10 s (bands at 60 k-points) on 4 vCPUs (AMD EPYC), summing to 22 s.", "Our DFT code, HSE06 single point with band energies (6 atoms, 45 k-points, bands at 3 k-points): 19 s on 16 vCPUs (Intel Xeon).", "Our DFT code, r²SCAN single point with band energies (6 atoms, 5×5×5 k-mesh, bands at 4 k-points): 5 s on 4 vCPUs (Intel Xeon).", "Our DFT code, r²SCAN DFPT Γ-point phonons, permittivity and Born charges with their ground state (6 atoms, 96 k-points, further k-points of its own for the field's response): 21 s on 16 vCPUs (Intel Xeon).", "pydefect, finite-size charge corrections, 10 runs: 2 to 3 s each on 4 vCPUs, summing to 24 s.", "Its runs, timed or not, include those on the perfect crystal, and the semilocal search for the defect's structures."]}}